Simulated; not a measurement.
{"formula": "Mg9Sn5", "space_group": "R-3", "property": "a calculation that gave no result", "of": {"calculation": "the study of a defect", "settings": {"put": "vacancy", "on": "Sn", "light": true}}, "method": {"name": "the study of a defect, for the crystal as relaxed in r²SCAN", "program": "dft"}, "caution": "The crystal's structure or ground state is in some doubt; see the notes after the results.", "structure": {"cell": {"a": 13.19, "c": 13.382}, "sites": [["Mg", "18f", 0.0729, 0.2385, 0.083], ["Mg", "18f", 0.078, 0.239, 0.4152], ["Mg", "18f", 0.0786, 0.2254, 0.7514], ["Sn", "6c", 0, 0, 0.134], ["Sn", "6c", 0, 0, 0.3646], ["Sn", "18f", 0.0005, 0.3386, 0.2499]], "relaxed_in": "r²SCAN", "starting_structure": "a calculated one from the Materials Project"}, "ground_state": {"method": "r²SCAN", "program": "dft", "energy_above_hull_meV_per_atom": 42, "magnetic_order": "none"}, "notes_on_the_results": {"notes": ["The crystal has no gap in HSE06, so its defects have no levels.", "The remaining notes are on the crystal's structure and ground state.", "The crystal's relaxation began in space group R3 with 28 atoms in the primitive cell, and ended within 0.03 Å of the higher symmetry of space group R-3.", "The ground state's bands, in r²SCAN, touch or overlap only slightly, and that functional can close a real gap."]}, "run_times": {"this_calculation": ["r²SCAN single point (28 atoms, 3×3×3 k-mesh): 13 s on 4 vCPUs (AMD EPYC).", "r²SCAN single point (28 atoms, 81 k-points): 10 s on 16 vCPUs (AMD EPYC).", "HSE06 single point with band energies (28 atoms, 3×3×3 k-mesh, bands at 4 k-points): 4.7 min on 32 vCPUs (Intel Xeon).", "Together these used 2.6 vCPU-hours."]}}